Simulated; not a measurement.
{"film": "amorphous In–Ga–Zn oxide (In:Ga:Zn = 2:2:1)", "defect": "one added H", "method": "Plane-wave PAW DFT in VASP 6.6.1, with the potentials In_d, Ga_d_GW, Zn, O and H, at 450 eV, in a periodic amorphous cell of about 72 metal atoms, made self-consistent at the one k-point (¼, ¼, ¼). Each run begins with a rough one in PBEsol, which in a charged cell gives a BRMIX warning, as it starts from neutral atoms. Every run is a single point at a structure that r²SCAN relaxed in our DFT code, in a cell that a learned potential had quenched. A defect's structure is a minimum from a search about one site. It needn't be the lowest there, nor its charge the stable one. The cell has one defect for about 100 O, and a uniform background cancels any charge. Its O are matched to the perfect film's by the least movement, which also names any vacant site, and a distance from the defect is from the nearest of that site and its H. r²SCAN and LAK are meta-GGAs, and HSE06 is a screened hybrid. A shift is a core electron's binding energy, as XPS sees it, less its element's mean in the perfect cell. An initial-state shift has no hole, and is that of the depth of r²SCAN's 1s level, for the metals too. A shift with the hole comes from the cost in total energy of taking an electron from one atom's O 1s, In 3d, Ga 2p or Zn 2p shell and out of the cell, while the valence electrons relax, without spin, and the atoms and the other core electrons are held. That cost less the 1s level's depth is set against its mean over eight O, or two atoms of that metal, drawn at random from the perfect cell, and the difference is added to the initial-state shift. A defect's cell is aligned with the perfect one on the levels of the half of the atoms that lie furthest from the defect. The atoms described are any hydroxyl's O, the nearest metal to any H on metal and, where electrons are trapped, the nearby metal or pair of metals whose spheres gain most s electrons in r²SCAN. Beside an H, those must also match the metals that hold the electrons in our DFT code. If that leaves no O or no metal, the most changed one is added, which is that within 4 Å whose 1s level the defect moves most, up or down. In, Ga and Zn count as bonded to O within 2.65, 2.35 and 2.5 Å, and to H within 2.45, 2.2 and 2.25, and H to O within 1.3.", "film's_making": "The film is modelled by 8 cubic, periodic and stoichiometric cells of 168 atoms, with no surface and no hydrogen of their own. A learned potential cooled each from a melt, at 10 K/ps from 1,900 to 700 K, at no pressure. r²SCAN relaxed the cells to zero pressure, though a cube keeps a shear stress of about 1 GPa, and aged them: it put a vacancy (neutral, and +2) or a proton at each O, or a hydride beside each metal atom, relaxed, undid that and relaxed again, and kept any form that was over 0.04 eV lower with no O–O or metal–metal bond. A wider search can still find lower ones. A sputtered or ALD film isn't made so, and its structure may differ.", "known_errors": "An initial-state shift can have the wrong sign beside a defect: in our first 450 or so defects, r²SCAN's hole added 0.4 to 1.0 eV at a hydroxyl, and took 0.3 to 1.0 eV from a metal with trapped electrons, 0.2 ± 0.1 from a hydride's metal and 0.1 ± 0.2 from an O beside a vacancy. Beside a charged defect that was alone, with no free carriers, the shifts would be roughly 0.2 eV higher for each positive charge and lower for each negative one, which can be 100% of them, and that isn't added. The few drawn atoms leave the zero of the shifts with a hole unsure by about 0.04 eV, or 8% of a shift of 0.5 eV. In five defects' cells, a cutoff of 600 eV or four k-points moved r²SCAN's shifts by at most 0.01 eV, or 2% of their mean size. Between gases, such shifts were within about 5% of those of PySCF with all electrons, though each metal had only two or three gases. No larger cell was tried, and no second code has repeated a film.", "lab_check": "Against hydroxyls' measured O 1s shifts in eight crystalline hydroxides and oxyhydroxides, r²SCAN's were 14% (0.16 eV) off on average, mostly too small, which passes our bar of 25%. LAK's and HSE06's were 12% off. In amorphous InGaZnO₄, ZnGa₂O₄ and ZnAl₂O₄, seven separations of O 1s from a metal's line, less the same in that metal's own oxide, were 92% (0.23 eV) off in r²SCAN, which misses that bar, though the sources themselves scatter by 0.1 to 0.3 eV. The shifts of metal–metal bonds in GaSe and InSe had the right sign and were 33% too small, but are too few for a test. No shift at a vacancy or a hydride was checked.", "series": "XPS shifts: added H atoms in amorphous In–Ga–Zn oxide (In:Ga:Zn = 2:2:1)", "cell": {"name": "cell 3, site 160", "atoms_with_no_defect": "In28 Ga28 Zn14 O98", "side_Å": 12.84, "film's_density_g/cm³": 5.88}, "charge": "−1", "hydrogen_is": "a hydroxyl", "atoms_within_4_Å_of_the_defect_or_described_below,_by_their_numbers_in_this_cell,_xyz_in_Å": "H 168: 0.00 0.00 0.00; O 99: -0.21 0.36 0.90; O 75: 0.53 -0.68 -1.40; Zn 65: -1.86 1.32 0.78; Ga 42: 1.54 0.94 -1.68; In 8: -0.48 -1.33 2.04; O 156: 2.59 0.76 -0.09; In 26: 1.14 -2.67 -0.86; O 95: 0.24 -2.92 0.95; O 141: -3.10 -0.24 0.39; O 91: -1.84 2.37 -0.92; Ga 54: -0.63 -0.95 -2.96; O 160: -1.80 -1.94 -1.87; O 102: 1.26 2.74 -1.54; Ga 53: -3.22 -0.88 -1.33; O 122: -0.57 0.88 -3.47; O 146: -0.62 0.08 3.68; Ga 50: 3.77 -0.65 -0.08; O 109: -2.27 -2.33 2.12; O 134: 3.14 -2.40 -0.42; In 12: 2.67 -0.27 -3.67", "about_this_form": ["A wider search in r²SCAN has since found a lower form at this site and charge.", "In r²SCAN this form's highest filled level lies over the conduction edge or within 0.3 eV of it, so in a larger cell the band may take its electrons.", "Its H is bonded as at charge +1, and metals nearby trap the two further electrons. Except in Ga-rich films with no In, such forms nearly always lie over their site's form at +1 in HSE06, even with the Fermi level at the conduction edge."], "atoms": [{"line": "O 1s of atom 99", "is": "a hydroxyl's O", "neighbours_(and_how_many_O_each_metal_has)": "Zn at 1.92 Å (4 O), In at 2.06 Å (5 O); H at 0.991 Å", "from_the_defect_Å": 0.99, "in_the_perfect_film": "Ga at 1.83 Å (4 O), Zn at 1.91 Å (4 O), In at 2.06 Å (5 O)", "moved_from_there_Å": 0.36, "initial-state_shift_in_r²SCAN_eV": 0.14, "of_which_the_change_from_the_perfect_film_eV": 0.21, "shift_with_the_hole_eV": {"r²SCAN": 0.88, "LAK": 0.96, "HSE06": 0.9}}, {"line": "In 3d of atom 12", "is": "a metal with a share of the trapped electrons", "neighbours": "O at 2.11, 2.21, 2.27 and 2.27 Å; nearest metal Ga at 2.58 Å", "from_the_defect_Å": 4.55, "in_the_perfect_film": "O at 2.06, 2.12, 2.13, 2.13 and 2.26 Å; nearest metal In at 3.09 Å", "moved_from_there_Å": 0.39, "s_electrons_gained_in_r²SCAN": 0.16, "initial-state_shift_in_r²SCAN_eV": 0.01, "of_which_the_change_from_the_perfect_film_eV": -0.32, "shift_with_the_hole_eV": {"r²SCAN": -0.56, "LAK": -0.61, "HSE06": -0.61}}, {"line": "Ga 2p of atom 42", "is": "a metal with a share of the trapped electrons", "neighbours": "O at 1.83, 1.92 and 1.93 Å; nearest metal In at 2.58 Å", "from_the_defect_Å": 2.47, "in_the_perfect_film": "O at 1.83, 1.84, 1.86 and 1.91 Å; nearest metal Zn at 3.17 Å", "moved_from_there_Å": 1.1, "s_electrons_gained_in_r²SCAN": 0.1, "initial-state_shift_in_r²SCAN_eV": 0.0, "of_which_the_change_from_the_perfect_film_eV": 0.03, "shift_with_the_hole_eV": {"r²SCAN": -0.66, "LAK": -0.74, "HSE06": -0.73}}], "other_atoms_within_4_Å": {"columns": "the atom (and its neighbours), its distance from the defect in Å, its initial-state shift in r²SCAN, and the change in that from the perfect film, in eV", "rows": ["O 75 (InGa2, was In2Ga2) 1.64 -0.04 -0.60", "Zn 65 (4 O) 2.41 -0.43 0.03", "In 8 (5 O) 2.48 -0.15 -0.07", "O 156 (Ga2Zn) 2.70 -0.21 -0.25", "In 26 (5 O) 3.03 0.05 -0.17", "O 95 (In3) 3.08 0.01 -0.10", "O 141 (Ga2Zn) 3.13 -0.13 0.00", "O 91 (In3Zn) 3.14 -0.57 0.04", "Ga 54 (5 O) 3.17 -0.21 -0.23", "O 160 (Ga3) 3.24 -0.01 -0.15", "O 102 (In2Ga) 3.39 -0.33 -0.10", "Ga 53 (4 O) 3.59 -0.16 0.00", "O 122 (In2Ga) 3.62 -0.43 0.06", "O 146 (InGa2) 3.73 0.07 -0.09", "Ga 50 (5 O) 3.82 0.02 -0.17", "O 109 (In2Ga) 3.88 -0.28 0.05", "O 134 (InGa2) 3.97 0.32 -0.09"]}, "initial-state_shifts_in_r²SCAN_of_the_cell's_97_O_other_than_a_hydroxyl's": {"mean_change_from_the_perfect_film_of_the_11_within_4_Å_eV": -0.11, "greatest_eV": {"here": 0.88, "at_the_same_sites_in_the_perfect_film": 0.97}, "number_over_+0.8_eV": {"here": 1, "at_the_same_sites_in_the_perfect_film": 1}}, "rough_addition_to_the_shifts_beside_the_defect_if_it_were_alone,_with_no_background_or_free_carriers,_as_a_point_charge_in_the_film's_calculated_static_permittivity_eV": -0.21, "mean_seconds_for_one_hole_on_16_vCPUs,_with_the_last_two_starting_from_r²SCAN's_orbitals": {"the start in PBEsol": 256, "r²SCAN": 447, "LAK": 575, "HSE06": 2914}, "run_times": ["r²SCAN ground state, with core levels and field gradients, in VASP, 2 runs (168 to 169 atoms): 487 to 775 s each on 16 vCPUs (AMD EPYC).", "single points with a core hole in r²SCAN, then LAK, then HSE06, in VASP, 3 runs (169 atoms): 3,883 to 4,782 s each on 16 vCPUs (AMD EPYC).", "LAK ground state, with core levels and field gradients, in VASP (169 atoms): 557 s on 16 vCPUs (AMD EPYC).", "HSE06 ground state, with core levels and field gradients, in VASP (169 atoms): 3,523 s on 16 vCPUs (AMD EPYC)."]}